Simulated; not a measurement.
{"formula": "Ti3NiGa2", "space_group": "P4/mmm", "property": "magnetic ground state among collinear orders", "method": {"name": "r²SCAN", "program": "dft", "known_error": "On metals of V to Ni other than oxides and halides in our tests, it told rightly whether a magnet has a net moment or is an antiferromagnet in 82 of 96, made strong magnets' net moments 14% too large on average, and gave moments to 13 of 22 that have no magnetic order. Its competing phases and elements may have used any of our builds. Put on one zero, their energies agreed within 0.13 meV per atom in nine of ten, but about one magnetic run in fifty ended in another state."}, "notes": ["The moments are spins alone, and a site's is that within a sphere whose radius is about 0.4 of its atom's shortest bond.", "A label such as Ti2 counts that element's sites, in the structure's order.", "Plain r²SCAN's moments in the antiferromagnetic metals that we tested were about right where the measured ones are large, but 1 to 2 μB too high where those are about 2 μB or less. Plain r²SCAN also gives moments, small or large, to many metals that have no magnetic order."], "caution": "Some of these results are doubtful; see the notes after them.", "structure": {"cell": {"a": 2.775, "c": 11.493}, "sites": [["Ti", "1a", 0, 0, 0], ["Ti", "2g", 0, 0, 0.3492], ["Ni", "1d", 0.5, 0.5, 0.5], ["Ga", "2h", 0.5, 0.5, 0.1734]], "relaxed_in": "r²SCAN", "starting_structure": "a calculated one from the Alexandria database"}, "values": {"magnetic_order": "antiferromagnetic", "kind_of_order_is_decided_in_this_method": false, "net_moment_μB_per_formula_unit": 0.0, "site_moments_μB": {"Ti2": [0.47, -0.47], "Ni": [0.45, -0.45]}, "list_of_orders": [{"order": "parallel spins", "energy_meV_per_magnetic_atom": 0}, {"order": "the ground state's order (spins opposed in none of the Ni–Ti2 pairs at 2.62 Å, none of the Ti2–Ti2 pairs at 2.78 Å, none at 3.47 Å and all at 8.03 Å)", "energy_meV_per_magnetic_atom": 0.7}, {"order": "spins opposed in half of the Ni–Ti2 pairs at 2.62 Å, none of the Ti2–Ti2 pairs at 2.78 Å, all at 3.47 Å and all at 8.03 Å (0.2 μB on Ni)", "energy_meV_per_magnetic_atom": 2.8}]}, "ground_state": {"method": "r²SCAN", "program": "dft", "energy_above_hull_meV_per_atom": 72}, "notes_on_the_results": {"notes": ["By their coarse meshes of k-points, the list's energies can be several meV off.", "The magnetic order is undecided, since the lowest states are too close to rank with confidence. One of them has a net moment of 1.6 μB per formula unit, and the values are for another. Spins are parallel out to 7.85 Å, and opposed in all of the Ti2–Ti2 pairs at 8.03 Å and in none of the Ni–Ti2 pairs at 8.28 Å. The spins form (001) layers 1.7 to 8.0 Å apart, three up and three down. DFT often gives a metal weak moments that the real one lacks, so this one's may not be real.", "This is the lowest state found from 15 collinear starts. The list's distances and energies, per magnetic atom, are from rougher runs with fewer k-points, on the structure relaxed from parallel spins. With the full k-points, and relaxed only where that promised a gain, this state lies 0.5 meV per magnetic atom below parallel spins. Relaxing this order promised next to no gain, so its structure is the one to which the parallel start relaxed. The list leaves out further states, from +8.9 up. The atoms that count as magnetic here are 2/3 of the Ti and all of the Ni."]}}